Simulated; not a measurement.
{"formula": "NiWO4", "space_group": "P2/c", "property": "an error bar on a formation energy", "method": {"name": "BEEF-vdW's ensemble, starting from the crystal as relaxed in r²SCAN+U (U = 2.4 eV on Ni and 3 eV on W)", "program": "VASP 6.6.1", "settings": {"compare": "elements"}, "run_in": "BEEF-vdW", "as_run": ["Energies in BEEF-vdW, by VASP. Each spread is one standard deviation over its ensemble of functionals, with the structures and densities held.", "The crystal was relaxed again in BEEF-vdW, from its ground state's magnetic order, and its volume grew by 3.2%."], "by_quantity": ["formation energy: BEEF-vdW, with its ensemble's spread"], "in_general": "The crystal, its elements and competing phases are relaxed in BEEF-vdW, a trained functional with an ensemble of variants (Wellendorff et al., 2012). Of our 124 nonmagnetic compounds, 65% had a measured enthalpy within one spread. BEEF-vdW's formation enthalpies were 0.18 eV per atom too shallow for insulators, 0.12 for carbides, nitrides and borides, and about right for intermetallics. The spread misses errors that all variants share, as in NiO. VASP gives the energies, their parts, forces and stresses, and ASE makes the ensemble's members from the parts. Our own scripts step the structures to their minima, take differences between phases, and work out the members' spread and shares."}, "notes": ["Energies in BEEF-vdW, by VASP. Each spread is one standard deviation over its ensemble of functionals, with the structures and densities held.", "It wasn't set against any competing phase.", "All the ensemble's functionals are GGAs, so its spread leaves out what a U or exact exchange would do to d or f electrons with moments. Our 124 test compounds had no moments."], "structure": {"cell": {"a": 4.611, "b": 5.674, "c": 4.918, "beta": 89.97}, "sites": [["Ni", "2e", 0, 0.1581, 0.25], ["W", "2f", 0.5, 0.6799, 0.25], ["O", "4g", 0.2421, 0.1227, 0.5967], ["O", "4g", 0.2809, 0.392, 0.068]], "relaxed_in": "r²SCAN+U (U = 2.4 eV on Ni and 3 eV on W)", "starting_structure": "a measured one from the Crystallography Open Database"}, "values": {"formation_energy_in_BEEF-vdW_in_eV_per_atom": -1.69, "spread_of_the_formation_energy_over_BEEF-vdW's_ensemble_in_eV_per_atom": 0.256}, "notes_on_the_results": {"notes": ["The crystal was relaxed again in BEEF-vdW, from its ground state's magnetic order, and its volume grew by 3.2%.", "Formation energy: −1.690 eV per atom, with a spread of 0.256, from ferromagnetic fcc Ni (space group Fm-3m), bcc W (space group Im-3m) and O₂ molecules.", "BEEF-vdW is run without the Hubbard U that the ground state had on Ni and W, so a partly filled shell's gap may shrink or close."], "on_the_method": {"uncertainty_of_the_calculation": {"formation energy": "0.26 eV per atom"}}}, "run_times": {"this_calculation": ["VASP, BEEF-vdW single point, 2 runs (24 atoms, spin-polarised): 7.5 min (72 k-points) and 7.8 min (16 k-points, light settings) on 32 vCPUs (AMD EPYC).", "The learned potential PET-OMat, finite-difference Hessian to precondition DFT's relaxation (24 atoms): 11 s on 4 vCPUs (Intel Xeon).", "VASP, BEEF-vdW relaxation (24 atoms, 16 k-points, spin-polarised, 4 steps): 11 min on 32 vCPUs (AMD EPYC).", "VASP, BEEF-vdW single point with its error ensemble (24 atoms, 72 k-points, spin-polarised): 7.9 min on 32 vCPUs (AMD EPYC).", "VASP, BEEF-vdW single point with its error ensemble, 3 runs: from 21 s (1 atom, 19×19×19 k-mesh) to 4.4 min (2 atoms, 1 k-point, spin-polarised) on 16 vCPUs (AMD EPYC), summing to 5.4 min.", "Together these used 20 vCPU-hours."]}}